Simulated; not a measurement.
{"formula": "CaMnO2", "space_group": "P4/mmm", "property": "Bader charges", "method": {"name": "r²SCAN+U (U = 1.7 eV on Mn), with Bader's analysis of the density", "program": "our DFT code", "known_error": "In our tests on over 100 crystals, our DFT code's and VASP's mean charges of an element differed by 0.01 e in the median, and by about 0.3 e at most, in perchlorates, where our DFT code's match a calculation with all the electrons."}, "notes": ["A Bader charge is not an oxidation state: in a salt it's usually smaller, and in an alloy it also counts how the atoms share the space.", "Our own script averages the atoms' charges, and gives any maximum of the density on a bond between two like atoms of a non-metal or metalloid to those atoms.", "The remaining notes are on the crystal's structure and ground state.", "In our tests on oxides of divalent Mn or Ni, the gap in r²SCAN with a U was mostly too narrow, by up to 1.8 eV.", "r²SCAN+U can choose the wrong magnetic order, or give one to a crystal that really has none."], "values": {"mean_charges_e": {"Ca": 1.52, "Mn": 1.45, "O": -1.48}, "mean_basin_volumes_Å3": {"Ca": 10.6, "Mn": 10.8, "O": 14.0}}, "structure": {"cell": {"a": 3.274, "c": 4.606}, "sites": [["Ca", "1a", 0, 0, 0], ["Mn", "1d", 0.5, 0.5, 0.5], ["O", "1b", 0, 0, 0.5], ["O", "1c", 0.5, 0.5, 0]], "relaxed_in": "r²SCAN+U (U = 1.7 eV on Mn)", "starting_structure": "a calculated one from the Materials Project"}, "ground_state": {"method": "r²SCAN+U", "program": "our DFT code", "energy_above_hull_meV_per_atom": 42, "magnetic_order": "antiferromagnetic"}, "notes_on_the_results": {"notes": ["The remaining notes are on the crystal's structure and ground state.", "Another structure of this formula, one from the Materials Project in space group Pmmn, lies 23 meV per atom below the crystal."]}, "run_times": {"this_property": ["Our DFT code, r²SCAN+U single point with Bader charges (8 atoms, 384 k-points, spin-polarised): 27 s on 4 vCPUs (AMD EPYC)."]}}